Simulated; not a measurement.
{"formula": "Pd2Cu2P", "space_group": "Ccc2", "property": "electric field gradients and quadrupole couplings", "method": {"name": "r²SCAN", "program": "dft", "known_error": "In our tests on 74 crystals, 83 quadrupole couplings of various elements lay typically 10% from the measured ones, and within 25% four times in five, though small ones can be far off."}, "notes": ["The gradients are for atoms at rest. Vzz is the tensor's principal value of largest size. A coupling is the size of eQVzz/h, for the isotope's tabulated quadrupole moment Q (Stone, IAEA, INDC(NDS)-0833, 2021)."], "caution": "Some of these results are doubtful; see the notes after them.", "values": {"sites": {"Pd": {"Vzz_1e21_V_per_m2": null}, "Cu": {"Vzz_1e21_V_per_m2": 2.86, "asymmetry": 0.71, "Vzz_axis": "towards a neighbouring P", "isotope": "63Cu", "quadrupole_coupling_size_MHz": 15.2, "highest_NQR_line_MHz": 8.24}, "P": {"Vzz_1e21_V_per_m2": -0.9, "asymmetry": 0.44}}}, "structure": {"cell": {"a": 6.892, "b": 7.212, "c": 5.46}, "sites": [["Pd", "8d", 0.2028, 0.0524, 0], ["Cu", "8d", 0.0486, 0.3035, 0.3235], ["P", "4c", 0.25, 0.25, 0.6553]], "relaxed_in": "r²SCAN", "starting_structure": "a calculated one from the Materials Project"}, "ground_state": {"method": "r²SCAN", "program": "dft", "energy_above_hull_meV_per_atom": 6, "magnetic_order": "none"}, "notes_on_the_results": {"notes": ["In 10²¹ V/m², Vzz comes out as −1.49 (asymmetry 0.56) at Pd. That isn't given as a value, since it's what is left of large parts that cancel, on which our codes have disagreed.", "By Löwdin's projections, Cu's d orbitals hold 9.74 electrons, and dxy + dx²−y² − (dxz + dyz)/2 − dz² is +0.10, with z along the axis of Vzz. These counts move charge from anions to cations, so they compare only between sites with like neighbours, and to about 0.03 electron. A positive imbalance makes Vzz more positive, but uneven p orbitals, which aren't counted, often outweigh it.", "At P, a coarser mesh of k-points may change the gradient by up to a quarter, or by 0.04 × 10²¹ V/m² where it is small."]}, "run_times": {"this_property": ["r²SCAN single point with electric field gradients, 2 runs (10 atoms): 31 s (1,296 k-points) and 51 s (2,880 k-points) on 16 vCPUs (AMD EPYC).", "r²SCAN single point (10 atoms, 640 k-points): 74 s on 4 vCPUs (AMD EPYC).", "Together these used 27 vCPU-minutes."]}}